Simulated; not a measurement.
{"formula": "Ti6NbPd5", "space_group": "Immm", "property": "magnetic moments under pressure", "method": {"name": "r²SCAN, from cells of slightly less and more volume with the shape and atoms relaxed, at 0 K", "program": "dft", "known_error": "In our tests of r²SCAN on three strongly magnetic metals, the net moment's fall with pressure was within 12% of the measured one in two of them, but three times too small in YFe₂, and in 29 crystals whose d ln m/d ln V was 1 or more, another meta-GGA found no magnetic order in half, and typically differed by a factor of two in the rest."}, "caution": "Some of these results are doubtful; see the notes after them.", "structure": {"cell": {"a": 4.476, "b": 6.291, "c": 13.488}, "sites": [["Ti", "4g", 0, 0.2521, 0], ["Ti", "8l", 0, 0.248, 0.3372], ["Nb", "2b", 0, 0.5, 0.5], ["Pd", "2c", 0.5, 0.5, 0], ["Pd", "4i", 0, 0, 0.1665], ["Pd", "4j", 0.5, 0, 0.3207]], "relaxed_in": "r²SCAN", "starting_structure": "a calculated one from the Alexandria database"}, "values": {"log_moment_slope_with_log_volume": 15.3, "hydrostatic_bulk_modulus_GPa": 158}, "ground_state": {"method": "r²SCAN", "program": "dft", "energy_above_hull_meV_per_atom": 48, "magnetic_order": "antiferromagnetic", "kind_of_order_is_decided_in_this_method": false}, "notes_on_the_results": {"notes": ["With 2% less and more volume (steps of 0.02 in ln V), and the shape and atoms relaxed, in the same magnetic order, the pressure changes by +3.30 and −3.01 GPa, which is a bulk modulus of 158 GPa. Each 1% of volume changes a by 0.28%, b by 0.35% and c by 0.36%.", "The integral of the spin density's size, which is 0.10 μB per atom, changes by −34.30% when squeezed and by +26.83% when stretched, so d ln m/d ln V is 15.28.", "Its elastic constants didn't settle whether the structure is mechanically stable, and these results are for it with its symmetry kept.", "The remaining notes are on the crystal's structure and ground state.", "The magnetic order is undecided, since the lowest states are too close to rank with confidence. DFT often gives a metal weak moments that the real one lacks, so this one's may not be real."]}, "run_times": {"this_property": ["r²SCAN relaxation in a fixed cell, 9 runs (24 atoms, 288 k-points, spin-polarised): from 91 s (3 steps) to 7.9 min (4 steps) on 16 vCPUs, summing to 41 min."]}}